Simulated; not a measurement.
{"formula": "Cs2Hg3S4", "space_group": "Ibam", "property": "the gap in a hybrid whose share of exact exchange follows the crystal's screening", "method": {"name": "a dielectric-dependent hybrid, starting from the crystal as relaxed in r²SCAN+rVV10", "program": "dft", "run_in": "DD-r²SCANH with spin–orbit coupling", "in_general": "DD-r²SCANH is r²SCAN with a share 1/ε∞ of exact exchange at every range. Elements beyond Ni bring spin–orbit coupling, except beside some lanthanides. Zero-point motion, narrowing wide gaps by up to 1 eV, is omitted. Allowing for both, over 39 solids (Riemelmoser et al., 2026, Nat. Commun. 17, 8323) its mean error was 0.1 eV for gaps under 4.5 eV and 0.4 above. HSE06 rivals it only below 2 eV. The DFT code gives the permittivity and the levels, and our own scripts find the band edges among them.", "caveats": ["This hybrid has no fitted number, but its authors chose r²SCAN as its base by agreement with measured band gaps, and this crystal may have been among those compared."]}, "values": {"band_gap_by_DD-r²SCANH_in_eV": 3.51, "excess_of_the_least_direct_gap_over_the_band_gap_by_DD-r²SCANH_in_eV": 0, "electronic_permittivity_by_r²SCAN": 5.0}, "structure": {"cell": {"a": 6.252, "b": 11.627, "c": 14.379}, "sites": [["Cs", "8j", 0.2407, 0.3799, 0], ["Hg", "4a", 0, 0, 0.25], ["Hg", "8g", 0, 0.3431, 0.25], ["S", "16k", 0.2215, 0.1326, 0.1414]], "relaxed_in": "r²SCAN+rVV10", "starting_structure": "a measured one from the Crystallography Open Database"}, "notes_on_the_results": {"notes": ["The DFT code calculated the crystal as relaxed in r²SCAN+rVV10, with no atom moved, in the dielectric-dependent hybrid DD-r²SCANH, which here is r²SCAN with 20.0% exact exchange at every range.", "That share is the inverse of the electronic permittivity, which by perturbation theory in r²SCAN is 5.00, the mean of the principal values 4.44, 4.97 and 5.58.", "Band gap in DD-r²SCANH, with spin–orbit coupling: 3.51 eV, direct, at Γ. Without the coupling the band gap is 3.52 eV. The change that the coupling makes was found on a coarser k-mesh."]}, "run_times": {"this_calculation": ["r²SCAN DFPT permittivity and Born charges with their ground state (18 atoms, 45 k-points, further k-points of its own for the field's response): 56 s on 16 vCPUs (Intel Xeon).", "r²SCAN-based global hybrid single point with band energies (18 atoms, 24 k-points, bands at 3 k-points): 90 s on 32 vCPUs (AMD EPYC).", "r²SCAN-based global hybrid single point with band energies (18 atoms, 16 k-points, bands at 5 k-points): 2.0 min on 16 vCPUs (AMD EPYC).", "r²SCAN+SOC single point with band energies (18 atoms, 16 k-points, with a search for the band edges over many further k-points): 73 s on 16 vCPUs (AMD EPYC).", "r²SCAN-based global hybrid+SOC single point with band energies (18 atoms, 16 k-points, bands at 2 k-points): 9.5 min on 16 vCPUs (AMD EPYC).", "Together these used 4.4 vCPU-hours."]}}